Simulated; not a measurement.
{"formula": "LaRu4P12", "space_group": "Im-3", "property": "cell", "units": {"volume": "Å³ per atom", "a": "Å"}, "notes": ["A calculated cell leaves out zero-point and thermal expansion, unless its method names them.", "The starting structure is a calculated one from the Materials Project, with 17 atoms in the primitive cell.", "Each ground state has the lowest of a few collinear magnetic orders, which needn't be the real crystal's.", "A method without structure_from relaxed the crystal itself. Its time sums all of its runs on this crystal, with any search of magnetic orders. A method with structure_from starts from that ground state, whose runs its time leaves out, and so does one with relaxed_again_from, which then relaxes the crystal by its own method. Runs on elements and free atoms, which many crystals share, are mostly left out too. Machines differ, so like runs' times can differ severalfold. K-points are counted before symmetry."], "calculated": {"the local density approximation": [{"method": "LDA", "program": "our DFT code", "values": {"volume": 15.0, "a": 7.99}, "magnetic_order": "none", "vCPU_hours": 0.083, "longest_run": "Our DFT code, LDA single point (17 atoms, 32 k-points, spin-polarised): 14 s on 4 vCPUs (Intel Xeon)"}], "GGAs": [{"method": "AM05", "program": "VASP 6.6.1", "values": {"volume": 15.12, "a": 8.011}, "magnetic_order": "none"}, {"method": "BLYP", "program": "our DFT code", "values": {"volume": 16.61, "a": 8.266}, "magnetic_order": "none", "vCPU_hours": 0.098, "longest_run": "Our DFT code, BLYP single point (17 atoms, 7×7×7 k-mesh): 17 s on 4 vCPUs (Intel Xeon)"}, {"method": "PBE", "program": "our DFT code", "values": {"volume": 15.68, "a": 8.109}, "magnetic_order": "none", "vCPU_hours": 0.096, "longest_run": "Our DFT code, PBE single point (17 atoms, 7×7×7 k-mesh): 16 s on 4 vCPUs (Intel Xeon)"}, {"method": "PBEsol", "program": "our DFT code", "values": {"volume": 15.22, "a": 8.029}, "magnetic_order": "none", "vCPU_hours": 0.074, "longest_run": "Our DFT code, PBEsol single point (17 atoms, 7×7×7 k-mesh): 12 s on 4 vCPUs (Intel Xeon)"}, {"method": "revPBE", "program": "our DFT code", "values": {"volume": 15.85, "a": 8.137}, "magnetic_order": "none", "vCPU_hours": 0.12, "longest_run": "Our DFT code, revPBE single point (17 atoms, 32 k-points, spin-polarised): 14 s on 4 vCPUs (Intel Xeon)"}, {"method": "RPBE", "program": "our DFT code", "values": {"volume": 15.91, "a": 8.149}, "magnetic_order": "none", "vCPU_hours": 0.08, "longest_run": "Our DFT code, RPBE single point with band energies (17 atoms, 6×6×6 k-mesh, bands at 57 k-points): 16 s on 4 vCPUs (Intel Xeon)"}, {"method": "PBEsol, at 300 K with vibrations, on the crystal relaxed again in that", "program": "Our DFT code; the learned potential PET-MAD; the learned potential PET-OMat", "relaxed_again_from": "r²SCAN", "calculation": "quasi-harmonic phonons", "notes": ["Learned potentials only chose its wavevectors and screened its stability."], "values": {"volume": 15.34}, "details": {"volume": "and 15.22 without them"}, "vCPU_hours": 0.88, "longest_run": "Our DFT code, PBEsol single point (34 atoms, 48 k-points): 28 s on 16 vCPUs (AMD EPYC)"}], "GGAs with dispersion forces": [{"method": "BEEF-vdW", "program": "VASP 6.6.1", "values": {"volume": 15.75, "a": 8.12}, "magnetic_order": "none"}, {"method": "optB86b-vdW", "program": "VASP 6.6.1", "values": {"volume": 15.57, "a": 8.09}, "magnetic_order": "none"}, {"method": "optB88-vdW", "program": "VASP 6.6.1", "values": {"volume": 15.88, "a": 8.144}, "magnetic_order": "none"}, {"method": "PBE+D3", "program": "our DFT code", "values": {"volume": 15.19, "a": 8.024}, "magnetic_order": "none", "vCPU_hours": 0.077, "longest_run": "Our DFT code, PBE+D3 single point with band energies (17 atoms, 6×6×6 k-mesh, bands at 57 k-points): 11 s on 4 vCPUs (AMD EPYC)"}, {"method": "rev-vdW-DF2", "program": "VASP 6.6.1", "values": {"volume": 15.59, "a": 8.094}, "magnetic_order": "none"}, {"method": "revPBE+D3", "program": "our DFT code", "values": {"volume": 14.9, "a": 7.971}, "magnetic_order": "none", "vCPU_hours": 0.089, "longest_run": "Our DFT code, revPBE+D3 single point (17 atoms, 7×7×7 k-mesh): 16 s on 4 vCPUs (Intel Xeon)"}, {"method": "rVV10", "program": "VASP 6.6.1", "values": {"volume": 16.18, "a": 8.195}, "magnetic_order": "none"}, {"method": "vdW-DF-cx", "program": "VASP 6.6.1", "values": {"volume": 15.39, "a": 8.058}, "magnetic_order": "none"}, {"method": "vdW-DF2", "program": "VASP 6.6.1", "values": {"volume": 17.16, "a": 8.355}, "magnetic_order": "none"}, {"method": "vdW-DF3-opt2", "program": "VASP 6.6.1", "values": {"volume": 15.55, "a": 8.086}, "magnetic_order": "none"}], "meta-GGAs": [{"method": "LAK", "program": "VASP 6.6.1", "values": {"volume": 15.89, "a": 8.145}, "magnetic_order": "none"}, {"method": "MS2", "program": "VASP 6.6.1", "values": {"volume": 15.39, "a": 8.059}, "magnetic_order": "none"}, {"method": "revTPSS", "program": "VASP 6.6.1", "values": {"volume": 15.31, "a": 8.043}, "magnetic_order": "none"}, {"method": "r²SCAN", "program": "our DFT code", "values": {"volume": 15.54, "a": 8.085}, "magnetic_order": "none", "vCPU_hours": 0.12, "longest_run": "Our DFT code, r²SCAN single point with band energies (17 atoms, 6×6×6 k-mesh, bands at 57 k-points): 11 s on 16 vCPUs (AMD EPYC)"}, {"method": "r²SCAN", "program": "VASP 6.6.1", "values": {"volume": 15.52, "a": 8.081}, "magnetic_order": "none"}, {"method": "r²SCAN+D3", "program": "our DFT code", "values": {"volume": 15.32, "a": 8.046}, "magnetic_order": "none", "vCPU_hours": 0.1, "longest_run": "Our DFT code, r²SCAN+D3 single point (17 atoms, 32 k-points, spin-polarised): 16 s on 4 vCPUs (Intel Xeon)"}, {"method": "r²SCAN+D4", "program": "our DFT code", "values": {"volume": 15.4, "a": 8.061}, "magnetic_order": "none", "vCPU_hours": 0.13, "longest_run": "Our DFT code, r²SCAN+D4 single point (17 atoms, 32 k-points, spin-polarised): 16 s on 4 vCPUs (Intel Xeon)"}, {"method": "r²SCAN+rVV10", "program": "our DFT code", "values": {"volume": 15.45, "a": 8.068}, "magnetic_order": "none", "vCPU_hours": 0.098, "longest_run": "Our DFT code, r²SCAN+rVV10 single point (17 atoms, 5×5×5 k-mesh, spin-polarised, light settings): 9 s on 4 vCPUs (AMD EPYC)"}, {"method": "SCAN", "program": "VASP 6.6.1", "values": {"volume": 15.36, "a": 8.053}, "magnetic_order": "none"}, {"method": "r²SCAN, at 300 K with vibrations", "program": "Our DFT code; the learned potential PET-MAD; the learned potential PET-OMat", "structure_from": "r²SCAN", "calculation": "quasi-harmonic phonons", "notes": ["Learned potentials only chose its wavevectors and screened its stability."], "values": {"volume": 15.67}, "details": {"volume": "and 15.54 without them"}, "vCPU_hours": 1.0, "longest_run": "Our DFT code, r²SCAN single point (34 atoms, 48 k-points): 32 s on 16 vCPUs (AMD EPYC)"}], "hybrid functionals": [{"method": "B3LYP", "program": "our DFT code", "values": {"volume": 16.01, "a": 8.165}, "magnetic_order": "ferromagnetic, too faint to trust", "vCPU_hours": 4.0, "longest_run": "Our DFT code, B3LYP relaxation (17 atoms, 4×4×4 k-mesh, spin-polarised, 5 steps): 5.2 min on 16 vCPUs (AMD EPYC)"}, {"method": "HSE06", "program": "our DFT code", "values": {"volume": 15.25, "a": 8.033}, "magnetic_order": "none", "vCPU_hours": 1.8, "longest_run": "Our DFT code, HSE06 relaxation (17 atoms, 4×4×4 k-mesh, 5 steps): 2.9 min on 16 vCPUs (AMD EPYC)"}, {"method": "HSE06+D3", "program": "our DFT code", "values": {"volume": 14.72, "a": 7.94}, "magnetic_order": "none", "vCPU_hours": 1.5, "longest_run": "Our DFT code, HSE06+D3 relaxation (17 atoms, 4×4×4 k-mesh, 5 steps): 1.9 min on 16 vCPUs (AMD EPYC)"}, {"method": "HSEsol", "program": "our DFT code", "values": {"volume": 14.99, "a": 7.988}, "magnetic_order": "none", "vCPU_hours": 1.8, "longest_run": "Our DFT code, HSEsol relaxation (17 atoms, 4×4×4 k-mesh, 5 steps): 2.6 min on 16 vCPUs (AMD EPYC)"}, {"method": "PBE0", "program": "our DFT code", "values": {"volume": 15.24, "a": 8.031}, "magnetic_order": "ferromagnetic, too faint to trust", "vCPU_hours": 4.7, "longest_run": "Our DFT code, PBE0 relaxation (17 atoms, 4×4×4 k-mesh, spin-polarised, 5 steps): 6.1 min on 16 vCPUs (AMD EPYC)"}, {"method": "r²SCAN0", "program": "our DFT code", "values": {"volume": 15.19, "a": 8.023}, "magnetic_order": "ferromagnetic, too faint to trust", "vCPU_hours": 4.1, "longest_run": "Our DFT code, r²SCAN0 relaxation (17 atoms, 4×4×4 k-mesh, spin-polarised, 5 steps): 5.3 min on 16 vCPUs (AMD EPYC)"}, {"method": "r²SCANh", "program": "our DFT code", "values": {"volume": 15.39, "a": 8.058}, "magnetic_order": "ferromagnetic, too faint to trust", "vCPU_hours": 3.7, "longest_run": "Our DFT code, r²SCANh single point (17 atoms, 4×4×4 k-mesh, spin-polarised): 4.1 min on 16 vCPUs (Intel Xeon)"}]}, "without_a_value": [{"methods": ["OFR2 in VASP"], "why": "Our set-up doesn't run it."}, {"methods": ["AFQMC on the volume, on r²SCAN in our DFT code"], "why": "Our set-up doesn't run it: AFQMC isn't set up for La, for want of an atomic dataset with which its Hartree–Fock and RPA parts are known to be sound."}]}